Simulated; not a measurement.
{"material": "CoAl(110) on TiO₂(001) (anatase structure)", "family": "metal films on ceramics with which they would react", "design": {"metal": "CoAl(110)", "substrate": "anatase(001)"}, "interface": "CoAl(110) on TiO₂(001) (anatase structure)", "metal_structure": "caesium chloride", "model": "A clean film on a clean face, at 0 K. It is strained to a common cell with at least six of its atoms to a layer, and never to a smaller one or a multiple of that, even where the two lattices match, so it usually meets the face at many different sites. The work of adhesion is the work to part them, or twice the metal's surface energy if that is less. The contact angle follows from it by the Young–Dupré equation.", "method": "r²SCAN+rVV10 with PAW at 450 eV, in the DFT code. The learned potential PET-MAD searched for the face's reconstruction and the film's placing, and DFT relaxed the lowest that it found, with the ceramic's lower half held and the film's outer layers rigid. There is no dipole correction. Each material's crystal and surface energy, and an insulator's band edges, were calculated once beforehand, and aren't among this design's timed runs.", "check_against_measurements": {"summary": "This method failed its check. On 45 pairs that would react, changes in the work of adhesion were 1.3 J/m² from those of liquid drops, mostly read at second hand, where 0.45 was allowed and predicting none gives 0.94. Under half of the large changes had the right sign. The drops' works were divided by 0.78, for temperature. A real drop lies on the products of its reaction, while this film lies on the unreacted crystal. The angle was not scored, and the height and any barrier are unchecked.", "properties": {}}, "warnings": ["A barrier below about 1 eV may be no barrier at all, since r²SCAN's Fermi level stops near its own conduction edge, which lies up to 0.8 eV below HSE06's.", "There is no Hubbard U, and no spin unless the metal is a magnet, so electrons that pass to the oxide's cations are poorly described.", "The film is perfectly ordered, and none of its elements is let gather at a face. Its contact angle is only formal."], "caution": "Some of these results are doubtful; see the notes after them.", "work_of_adhesion_J_per_m2": 1.35, "work_to_part_J_per_m2": 1.35, "work_to_part_before_sides_relax_J_per_m2": 2.71, "work_to_part_by_PET_MAD_J_per_m2": 1.12, "given_back_as_sides_relax_J_per_m2": {"film": 0.15, "ceramic": 1.2}, "contact_angle_degrees": 120, "metal_surface_energy_J_per_m2": 2.67, "ceramic_surface_energy_mean_of_both_faces_J_per_m2": 1.35, "first_layer_above_highest_ceramic_atom_angstrom": 1.35, "first_layer_to_nearest_ceramic_atom": {"Al–O": {"least_angstrom": 1.92, "mean_angstrom": 2.17, "film_atoms": 4, "film_atoms_near_the_least": 3, "near_means_within_angstrom": 0.35}, "Al–Ti": {"least_angstrom": 2.73, "mean_angstrom": 2.92, "film_atoms": 4, "film_atoms_near_the_least": 4, "near_means_within_angstrom": 0.35}, "Co–O": {"least_angstrom": 2.0, "mean_angstrom": 2.31, "film_atoms": 4, "film_atoms_near_the_least": 3, "near_means_within_angstrom": 0.35}, "Co–Ti": {"least_angstrom": 2.33, "mean_angstrom": 2.87, "film_atoms": 4, "film_atoms_near_the_least": 2, "near_means_within_angstrom": 0.35}}, "in_the_top_angstrom_of_a_cell_of_the_bare_face": "2 O and 1 Ti", "area_angstrom2": 42.8, "film_principal_strains": [0.005, -0.0525], "angle_as_laid_between_film_shortest_in_plane_bond_and_face_shortest_repeat_degrees": 11.3, "k_mesh": [5, 3, 1], "electron_barrier_with_HSE06_edges_eV": 0.32, "ceramic_HSE06_gap_on_its_mesh_eV": 3.67, "barrier_range_over_the_middle_atoms_eV": 0.38, "barrier_definition": "The bulk's HSE06 conduction edge, lined up on the electrostatic potential at the slab's middle atoms, less the slab's r²SCAN+rVV10 Fermi level. The range is the span of those atoms' line-ups. That span is between single sites of a thin, relaxed slab, and isn't the mean's error. In 173 test designs the innermost atoms alone moved the mean by at most about 0.25 eV.", "bulk_HSE06_and_r2SCAN_edges_seconds_on_16_CPUs": 140, "crystals": ["CoAl is indexed in Pm-3m, with a = 2.818 Å, as DFT relaxed it. It started from the Materials Project's entry mp-284, which PET-MAD relaxed first."], "structure_relaxed_by_PET_MAD": {"cell_angstrom": [[3.776, 3.776, 0.0], [-3.776, 7.551, 0.0], [0.0, 0.0, 27.155]], "elements": ["O", "O", "O", "Ti", "Ti", "Ti", "O", "O", "O", "O", "O", "O", "Ti", "Ti", "Ti", "O", "O", "O", "O", "O", "O", "Ti", "Ti", "Ti", "O", "O", "O", "O", "O", "O", "Ti", "Ti", "Ti", "O", "O", "O", "Al", "Al", "Al", "Al", "Co", "Co", "Co", "Co", "Al", "Al", "Al", "Al", "Co", "Co", "Co", "Co", "Al", "Al", "Al", "Al", "Co", "Co", "Co", "Co", "Al", "Al", "Al", "Al", "Co", "Co", "Co", "Co"], "positions_angstrom": [[0.001, 1.686, 5.5], [0.001, 5.462, 5.5], [0.001, 9.238, 5.5], [0.001, 0.037, 6.056], [0.001, 3.813, 6.056], [0.001, 7.588, 6.056], [-1.887, 7.357, 6.418], [1.888, 3.582, 6.418], [1.888, 7.357, 6.418], [0.0, 0.092, 7.98], [0.0, 3.867, 7.98], [0.0, 7.643, 7.98], [-1.887, 7.518, 8.373], [1.889, 3.743, 8.373], [1.889, 7.518, 8.373], [1.888, 1.888, 8.784], [1.888, 5.664, 8.784], [-1.888, 5.664, 8.784], [-1.976, 7.533, 10.38], [1.977, 3.772, 10.395], [-1.883, 3.773, 10.35], [-1.935, 9.409, 10.769], [1.988, 5.65, 10.74], [-1.936, 5.627, 10.728], [0.034, 1.987, 11.208], [0.02, 5.654, 11.114], [-0.044, 9.315, 11.206], [-1.918, 9.385, 12.894], [1.914, 5.897, 12.721], [-1.883, 5.646, 12.689], [-0.056, 2.004, 13.4], [0.004, 5.713, 12.994], [-0.012, 9.594, 13.153], [-0.069, 11.348, 13.448], [0.12, 4.102, 13.917], [0.057, 7.165, 14.252], [1.872, 12.962, 15.608], [0.005, 11.106, 15.423], [-2.742, 13.877, 15.668], [-0.967, 15.766, 15.556], [0.395, 8.704, 15.556], [2.402, 10.625, 15.673], [-0.45, 13.388, 15.74], [-2.425, 11.499, 15.653], [-0.473, 7.752, 17.655], [1.414, 9.632, 17.606], [-1.424, 12.45, 17.663], [0.483, 14.356, 17.673], [-0.93, 10.122, 17.618], [0.945, 11.976, 17.651], [-1.883, 14.833, 17.674], [-0.004, 16.714, 17.658], [1.892, 12.936, 19.662], [0.004, 11.048, 19.662], [-2.828, 13.88, 19.662], [-0.94, 15.768, 19.662], [0.476, 8.688, 19.662], [2.364, 10.576, 19.662], [-0.468, 13.408, 19.662], [-2.356, 11.52, 19.662], [-0.468, 7.744, 21.655], [1.42, 9.632, 21.655], [-1.412, 12.464, 21.655], [0.476, 14.352, 21.655], [-0.94, 10.104, 21.655], [0.948, 11.992, 21.655], [-1.884, 14.824, 21.655], [0.004, 16.712, 21.655]]}, "structure_relaxed_by_DFT": {"cell_angstrom": [[3.776, 3.776, 0.0], [-3.776, 7.551, 0.0], [0.0, 0.0, 27.155]], "elements": ["O", "O", "O", "Ti", "Ti", "Ti", "O", "O", "O", "O", "O", "O", "Ti", "Ti", "Ti", "O", "O", "O", "O", "O", "O", "Ti", "Ti", "Ti", "O", "O", "O", "O", "O", "O", "Ti", "Ti", "Ti", "O", "O", "O", "Al", "Al", "Al", "Al", "Co", "Co", "Co", "Co", "Al", "Al", "Al", "Al", "Co", "Co", "Co", "Co", "Al", "Al", "Al", "Al", "Co", "Co", "Co", "Co", "Al", "Al", "Al", "Al", "Co", "Co", "Co", "Co"], "positions_angstrom": [[0.001, 1.686, 5.5], [0.001, 5.462, 5.5], [0.001, 9.238, 5.5], [0.001, 0.037, 6.056], [0.001, 3.813, 6.056], [0.001, 7.588, 6.056], [-1.887, 7.357, 6.418], [1.888, 3.582, 6.418], [1.888, 7.357, 6.418], [0.0, 0.092, 7.98], [0.0, 3.867, 7.98], [0.0, 7.643, 7.98], [-1.887, 7.518, 8.373], [1.889, 3.743, 8.373], [1.889, 7.518, 8.373], [1.888, 1.888, 8.784], [1.888, 5.664, 8.784], [-1.888, 5.664, 8.784], [-1.987, 7.534, 10.362], [1.94, 3.765, 10.386], [-1.882, 3.775, 10.342], [-1.957, 9.418, 10.787], [1.984, 5.654, 10.744], [-1.955, 5.64, 10.733], [0.009, 1.945, 11.144], [-0.0, 5.672, 11.109], [-0.05, 9.293, 11.201], [-1.943, 9.438, 12.873], [1.902, 5.917, 12.714], [-1.901, 5.73, 12.687], [-0.089, 2.078, 13.43], [-0.016, 5.757, 12.974], [-0.028, 9.635, 13.132], [-0.065, 11.365, 13.467], [0.059, 4.118, 13.821], [0.089, 7.187, 14.259], [1.878, 12.967, 15.633], [0.033, 11.107, 15.427], [-2.712, 13.864, 15.666], [-0.926, 15.744, 15.529], [0.397, 8.691, 15.548], [2.42, 10.63, 15.671], [-0.433, 13.386, 15.736], [-2.366, 11.499, 15.695], [-0.44, 7.733, 17.664], [1.446, 9.62, 17.6], [-1.39, 12.439, 17.672], [0.509, 14.346, 17.677], [-0.896, 10.103, 17.628], [0.978, 11.963, 17.663], [-1.856, 14.824, 17.666], [0.025, 16.698, 17.639], [1.923, 12.922, 19.671], [0.035, 11.034, 19.671], [-2.796, 13.866, 19.671], [-0.908, 15.754, 19.671], [0.507, 8.675, 19.671], [2.395, 10.562, 19.671], [-0.436, 13.394, 19.671], [-2.324, 11.506, 19.671], [-0.436, 7.731, 21.664], [1.451, 9.618, 21.664], [-1.38, 12.45, 21.664], [0.507, 14.338, 21.664], [-0.908, 10.09, 21.664], [0.979, 11.978, 21.664], [-1.852, 14.81, 21.664], [0.035, 16.698, 21.664]]}, "notes_on_the_results": {"warnings": ["The ceramic's top, from which the height is taken, is at its highest O, and 0.61 Å above the bare face's. Of the atoms in its outer 1 Å, 3 of 6 O have risen by 0.14 to 0.61 Å, 1 of 3 Ti has risen by 0.34 Å, 1 of 6 O has sunk by 0.17 Å and 1 of 3 Ti has sunk by 0.12 Å. The rest have kept their heights within 0.1 Å.", "By PET-MAD's energies of known phases, these two would react, by 0.07 eV an atom. This is their contact before any new phase has grown."]}, "run_times": ["search of a film's placings with PET-MAD (68 atoms): 54 s on 16 vCPUs (Intel Xeon).", "r²SCAN+rVV10 relaxation of a slab, 5 runs (32 to 68 atoms): 28 to 183 s each on 16 vCPUs (AMD EPYC, Intel Xeon).", "r²SCAN+rVV10 levels of a slab (68 atoms): 63 s on 16 vCPUs (Intel Xeon)."]}